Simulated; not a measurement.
{"step": "SiN(CH3)2* + H* → HN(CH3)2* + Si*", "face": "tetragonal MoSi₂(110)", "about": "Part of a network of reactions for the thermal atomic layer deposition of MoSi2 on itself. The slab was cut from the crystal at rev-vdW-DF2's lattice (a = 3.215, c = 7.867 Å), and is 6.8 Å thick, with its lowest 50% of atoms held and Mo and Si outermost. In rev-vdW-DF2 its surface energy is 8% above that of the lowest face that was tried, (112), at chemical potentials midway between those of the film's equilibria with its two neighbouring solids. In rev-vdW-DF2's tests of this slab with Cl, CO and an adatom, a finer k-mesh than the energies' moved an energy of adsorption by up to 0.005 eV (0.2%), a wider cell (where the site was the same) by 0.007 eV (0.3%), and more held layers by 0.04 eV (2.1%), where the percentages are of those energies' mean size. The film is taken to be this form of the crystal, though it may grow in another, or be amorphous.", "method": "Plane-wave PAW DFT in our DFT code. rev-vdW-DF2 made the structures and vibrations, from starts that learned potentials proposed, and r²SCAN+rVV10, optB88-vdW and RPBE are single points on those structures. optB88-vdW is close kin to rev-vdW-DF2, so their agreement shows little, and RPBE has no dispersion, so it binds large fragments too weakly. A star marks what is adsorbed. Each fragment is alone in its cell on a clean face, where a film that grows is crowded and rough. Energies are electronic, with no zero-point energy unless they say so. The slab is Mo28Si56, with its lowest 42 atoms held, in a cell of 1.25 nm² by 25 Å, with a dipole correction. Its k-mesh is 2×2 shifted for structures and 3×3 for energies, which are extrapolated from a Gaussian smearing of 0.2 eV. Each energy had a search for lower electronic states. rev-vdW-DF2's also tested for a magnet, and the other methods have spin only where it found one. Wavenumbers are with the slab held still, so by the reduced mass the stretch of a bond to one of its atoms is too low, by up to about half where that atom is much the lighter. Reactants and products are each at their lowest found, and apart, from runs that aren't among those timed here. Atoms count as bonded within 1.22 times the sum of their covalent radii plus 0.1 Å, and hollows of different stacking aren't told apart.", "search": "The learned potential PET-MAD began 18 scans and 40 guesses with the bonds half made, and refined the lowest, which it also tried at 24 other places. Another learned potential climbed from 32 copies of the lowest tops. DFT tried 2 of the lowest paths, and a lower one may exist. Moves between sites and conformers are taken to be faster than the step. One calculator jumped between all these structures, which is the likely cause of any warning on its trajectory's energy.", "known_errors": ["Against 15 barriers of small molecules on Ru, Rh, Ir and NiAl, derived from measurements (three are those of functionals that match molecular beams, one of them RPBE), the mean absolute error was 0.41 eV (46% of the mean size) in rev-vdW-DF2, 0.50 (55%) in r²SCAN+rVV10, 0.35 (39%) in optB88-vdW and 0.16 (18%) in RPBE. On average rev-vdW-DF2 put the 7 from the gas 0.56 eV (77%) too low, the 5 splittings on the surface 0.29 eV (31%) too low and the 3 recombinations 0.28 eV (22%) too high. In rev-vdW-DF2, 29 differences between them of over 0.2 eV (0.87 on average) were 58% off, and 86% had the right sign. So rev-vdW-DF2 missed our pass mark (0.2 eV and 25%, with differences under 50% off and 85% right in sign). RPBE met it. Trends between faces are barely tested. No measured case had a halogen, a precursor or a large ligand, or was on Mo or a silicide.", "A random 162 steps were searched again on PET-MAD alone, about three times as hard and from another seed. In rev-vdW-DF2 its top was over 0.1 eV lower (about 14% of a typical barrier) in 24, and that much higher in 11. Only 10 of the lower ones were converged saddles that lead to the products, and those were at most 0.5 eV lower.", "As a test of the program alone, VASP made r²SCAN+rVV10 single points on the same structures for 1099 steps of smaller fragments without spin. Its barriers differed from our DFT code's by a mean 0.004 eV (0.6% of their mean size), and by at most 0.03."], "outcome": "The top is a saddle that was converged on DFT's forces, with a negative curvature along its mode. DFT relaxations from its two sides gave the structures before and after it. Those could stop at 0.05 eV/Å, so either may be a shelf and no true minimum.", "top_above_the_reactants_eV": {"rev-vdW-DF2": 1.35, "r²SCAN+rVV10": 1.39, "optB88-vdW": 1.43, "RPBE": 1.3, "range": "0.13 eV, 10% of their mean size (0.08 eV without RPBE)"}, "reaction_energy_eV": {"rev-vdW-DF2": -0.29, "r²SCAN+rVV10": -0.37, "optB88-vdW": -0.29, "RPBE": -0.48, "range": "0.19 eV, 53% of their mean size (0.08 eV without RPBE)", "signs": "agree"}, "rates": {"about": "By transition-state theory, at kT/h over the highest in free energy of the top and the two sides, with no tunnelling, diffusion or count of equivalent paths. Where two fragments meet, a constant is per site, and is to be multiplied by both coverages. The adsorbate's atoms vibrate harmonically on a rigid slab, with imaginary modes and those under 50 cm⁻¹ raised to that, which understates the entropy of what is loosely bound.", "°C": [200, 300, 400], "forward": {"rev-vdW-DF2_zero_point_change_to_the_top_eV": -0.01, "rev-vdW-DF2_prefactor_over_the_top_at_300_°C_per_s": "1.1e+13", "log10_rate_constant_per_s": {"rev-vdW-DF2": [-1.3, 1.2, 3.0], "r²SCAN+rVV10": [-1.7, 0.9, 2.7], "optB88-vdW": [-2.1, 0.5, 2.4], "RPBE": [-0.8, 1.7, 3.4], "range": [1.3, 1.2, 1.0], "range_without_RPBE": [0.8, 0.7, 0.6]}}, "backward": {"rev-vdW-DF2_zero_point_change_to_the_top_eV": -0.2, "rev-vdW-DF2_prefactor_over_the_top_at_300_°C_per_s": "4.0e+12", "log10_rate_constant_per_s": {"rev-vdW-DF2": [-2.8, -0.1, 1.9], "r²SCAN+rVV10": [-4.1, -1.1, 1.0], "optB88-vdW": [-3.6, -0.7, 1.3], "RPBE": [-4.3, -1.3, 0.8], "range": [1.5, 1.2, 1.1], "range_without_RPBE": [1.3, 1.0, 0.9]}}}, "in_rev-vdW-DF2": {"apart": {"SiN(CH3)2*": "N to 1 Mo; Si to 2 Mo and 2 Si", "H*": "H to 1 Mo", "HN(CH3)2*": "N to 1 Mo", "Si*": "Si to 2 Mo and 2 Si"}, "along_the_path": {"before": {"eV_against_the_top_on_the_structures_mesh": -0.82, "parting_N5–Si10_Å": 1.86, "forming_N5–H11_Å": 2.4, "bonded": "N to 1 Mo; Si to 2 Mo and 2 Si; H to 1 Mo and 1 Si"}, "top": {"eV_against_the_top_on_the_structures_mesh": 0.0, "parting_N5–Si10_Å": 2.05, "forming_N5–H11_Å": 1.38, "bonded": "N to 1 Mo; Si to 1 Mo and 2 Si; H to 1 Mo"}, "after": {"eV_against_the_top_on_the_structures_mesh": -1.35, "parting_N5–Si10_Å": 3.44, "forming_N5–H11_Å": 1.03, "bonded": "N to 1 Mo; Si to 1 Mo and 2 Si"}}, "at_the_top": {"bonds_to_the_slab_Å": {"N5–Mo(s)": [2.38], "Si10–Si(s)": [2.34, 2.34], "Si10–Mo(s)": [2.78], "H11–Mo(s)": [1.83]}, "own_bonds_Å": {"C1–N5": 1.49, "N5–C6": 1.48, "N5–Si10": 2.05}, "bader_charge_e": -0.04, "bader_charges_e": {"C1": 0.28, "N5": -1.14, "C6": 0.29, "Si10": 0.33}, "work_function_eV": {"clean": 4.45, "with_it": 3.84}, "d_band_centre_of_the_bonded_atoms_when_clean_eV": -0.11, "largest_move_of_a_slab_atom_Å": 0.18, "wavenumbers_cm-1": "1118i 69 106 144 173 179 226 239 253 301 323 421 477 683 861 995 1070 1119 1120 1184 1382 1408 1414 1423 1432 1439 1654 2914 2917 2989 2991 3016 3022", "structure_Å": "C1 0.00 0.00 3.13; H2 -0.38 -1.03 3.19; H3 0.18 0.38 4.14; H4 -0.76 0.63 2.64; N5 1.27 0.04 2.35; C6 2.36 -0.63 3.10; H7 2.35 -0.28 4.14; H8 2.22 -1.72 3.07; H9 3.33 -0.38 2.64; Si10 1.73 1.99 1.93; H11 0.90 -0.95 1.45; Mo(s) 1.35 0.05 -0.02; Si(s) 3.18 2.09 0.09; Si(s) 0.41 2.62 0.10"}}, "run_times": ["a search for a fragment's poses with the learned potential PET-MAD (94 atoms): 704 s on 16 vCPUs (Intel Xeon).", "a search for a step's saddles with the learned potential PET-MAD (95 atoms): 2,696 s on 16 vCPUs (Intel Xeon).", "rev-vdW-DF2 search for a saddle and its ends in our DFT code, with the learned potential PET-MAD choosing the steps (95 atoms): 692 s on 16 vCPUs (AMD EPYC).", "rev-vdW-DF2 relaxation of a slab in our DFT code (84 atoms): 23 s on 16 vCPUs (AMD EPYC).", "rev-vdW-DF2 single point on a slab in our DFT code, with a search for lower electronic states, 3 runs (84 to 95 atoms): 23 to 313 s each on 16 vCPUs (AMD EPYC).", "r²SCAN+rVV10 single point on a slab in our DFT code, with a search for lower electronic states, 2 runs (84 to 95 atoms): 89 to 149 s each on 16 vCPUs (AMD EPYC).", "optB88-vdW single point on a slab in our DFT code, with a search for lower electronic states, 2 runs (84 to 95 atoms): 34 to 109 s each on 16 vCPUs (AMD EPYC, Intel Xeon).", "RPBE single point on a slab in our DFT code, with a search for lower electronic states, 2 runs (84 to 95 atoms): 37 to 52 s each on 16 vCPUs (AMD EPYC).", "searches for saddles and their ends with a learned potential, and not DFT (95 atoms): 15 s on one shared H100.", "rev-vdW-DF2 force constants of an adsorbate by finite differences in our DFT code, 2 runs (95 atoms): 445 to 576 s each on 16 vCPUs (AMD EPYC)."]}